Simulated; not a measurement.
{"formula": "Ga3AlSb4", "space_group": "P-43m", "property": "point defect", "of": {"defect": "O on Sb's site"}, "method": {"name": "r²SCAN+rVV10 supercell at one k-point, searched from several starting structures in PBEsol, corrected for its size, and set against HSE06's band edges", "program": "VASP 6.6.1, with our DFT code for the band edges and the permittivity, and pydefect 0.10.1 for the correction", "known_error": "Twenty donors' levels were 0.15 eV from measured ones on average, but the seven deeper than 0.1 eV were 0.4 off and the worst 1.4; formation energies were 0.5 eV off for Schottky and Frenkel pairs, nearly all in halides, and a like calculation of neutral oxygen vacancies was 0.8 eV off."}, "notes": ["Charges from +1 to −1 were calculated, in a supercell of 48 atoms whose images lie 10.6 Å apart. There, at one mean-value k-point, away from Γ, VASP relaxed ten defect structures with PBEsol, and then, with r²SCAN+rVV10, the best at each charge that the defect held. A relaxation stops, often at its first step in the second functional, once it is predicted to gain under 4 meV more in the first or 8 meV in the second, and that gain is counted. One that runs out of steps may have up to 50 meV left. The size correction (after Kumagai and Oba) uses a static permittivity of 14.8.", "O₂ is taken as no richer than at 1000 K and 1 bar, and all else is at 0 K.", "Only the nearest neighbours are listed, so longer bonds may be left out.", "The remaining notes are on the crystal's structure and ground state.", "Without spin–orbit coupling, a narrow gap in r²SCAN+rVV10 of a compound of Sb, Te, Hg or Tl can be too wide as well as too narrow.", "With spin–orbit coupling a gap in r²SCAN+rVV10 is usually too narrow, so it needn't be nearer the real one than the gap without."], "values": {"host_band_gap_eV": 1.06, "stable_charges": [1, -1], "further_charges_may_be_stable": true, "transition_levels": [{"charges": "+1/-1", "above_valence_band_eV": 0.42, "below_conduction_band_eV": 0.64}], "formation_energy_with_fermi_level_at_valence_band_top_eV": {"+1": 3.91, "0": 4.41, "-1": 4.75}, "formation_energy_with_fermi_level_in_mid_gap_eV": 4.22, "growth_for_these_energies": {"favours_the_defect": "most", "chemical_potentials_from_elements_at_0_K_eV": {"O": -5.57, "Sb": -0.41}, "in_equilibrium_with": ["elemental Ga", "solid GaSb from the Materials Project", "solid Al₂O₃ from the Materials Project"]}, "capture_of_a_carrier": {"charge_before": 1, "captures": "electron", "zero_phonon_line_eV": 0.56, "relaxation_energy_eV": 0.3, "mean_phonon_energy_meV": 11, "huang_rhys_factor": 27.8, "classical_barrier_to_nonradiative_capture_eV": 0.06, "emission_peak_if_radiative_eV": null, "emission_width_at_300_K_eV": null}}, "structure": {"cell": {"a": 6.119}, "sites": [["Ga", "3c", 0, 0.5, 0.5], ["Al", "1a", 0, 0, 0], ["Sb", "4e", 0.2507, 0.2507, 0.2507]], "relaxed_in": "r²SCAN+rVV10", "starting_structure": "an ordered model of a disordered alloy, made by putting other elements into a structure from the Materials Project or the Crystallography Open Database and relaxing it with the learned potential PET-OMat"}, "ground_state": {"method": "r²SCAN+rVV10", "program": "our DFT code", "energy_above_hull_meV_per_atom": 2, "magnetic_order": "none"}, "notes_on_the_results": {"notes": ["Aligned by the mean electrostatic potential, HSE06's valence-band top lies 0.15 eV below r²SCAN+rVV10's, and its conduction-band bottom 0.20 eV above r²SCAN+rVV10's, whose gap is 0.71 eV with the supercell's settings. These values leave out spin–orbit coupling, which narrows the ground state's gap by 0.22 eV. Unless it is said below, a deep level stays put while those edges move, so its depth changes by that edge's shift.", "The level (+1/−1) takes more than one electron at once, but there the charge 0 lies 0.08 eV higher, so near that a negative U isn't shown.", "At a charge of +1, it has 1 Al at 1.84 Å and 2 Ga at 2.07 Å, where Sb had 3 Ga at 2.65 Å and 1 Al at 2.66 Å, and lies 0.7 Å off the site. At a charge of −1, it has 1 Al at 1.84 Å and 2 Ga at 2.02 Å, where Sb had 3 Ga at 2.65 Å and 1 Al at 2.66 Å, and lies 0.9 Å off the site, and one Al atom has moved 1.2 Å towards the defect's site.", "These energies put the crystal 2 meV per atom above its competing phases of other formulas, which is within the functional's error, so it is taken as level with them, which narrows the chemical potentials' range or fixes them.", "At a charge of +1 the defect can capture an electron from the conduction-band bottom, which frees 0.56 eV. The atoms then move, by 6.3 amu^½ Å in mass-weighted distance, and give 0.30 eV to phonons, so the emission peaks at 0.26 eV. By the forces that set off that motion, the phonons' mean energy is 11 meV, and so the Huang–Rhys factor is 28. That makes the band 0.13 eV wide at half its height in the cold, and 0.29 eV at 300 K. The two states' parabolas cross 0.06 eV up, which is the classical barrier to capture without light. Any error in HSE06's gap passes into these energies. This capture is at the level (+1/0), 0.50 eV above the valence-band top and 0.56 eV below the conduction-band bottom. That isn't among the levels above, since the state at a charge of 0 misses being stable by 0.08 eV where it comes nearest. In that state, with one unpaired electron and 43% of the atoms' spin on one Ga, it has 1 Al at 1.84 Å and 2 Ga at 2.08 Å, where Sb had 3 Ga at 2.65 Å and 1 Al at 2.66 Å, and lies 0.6 Å off the site. Stiff modes rule the phonons' mean energy, so the Huang–Rhys factor is a lower bound. By these energies so much of what the capture frees goes to phonons that it would hardly give light, so its peak and width are only for information. In our tests in GaN, this method's emission peaks were 0.15 to 0.9 eV too low."]}, "run_times": {"this_property": ["Our DFT code, r²SCAN single point, 2 runs (8 atoms): 6 s (54 k-points) and 10 s (256 k-points) on 4 vCPUs (AMD EPYC).", "Our DFT code, r²SCAN single point with band energies, 3 runs (8 atoms, 5×5×5 k-mesh): from 6 s (bands at 4 k-points) to 12 s (bands at 36 k-points) on 4 vCPUs (AMD EPYC), summing to 27 s.", "Our DFT code, HSE06 single point with band energies (8 atoms, 5×5×5 k-mesh, bands at 2 k-points): 44 s on 16 vCPUs (AMD EPYC).", "Our DFT code, r²SCAN DFPT Γ-point phonons, permittivity and Born charges with their ground state (8 atoms, 256 k-points, 256-point k-mesh for the density and further k-points of its own for the field's response): 49 s on 16 vCPUs (AMD EPYC).", "pydefect, finite-size charge corrections, 10 runs: 2 to 3 s each on 4 vCPUs, summing to 24 s.", "Its runs, timed or not, include those on the perfect crystal, and any on an element, but not those behind its hull of competing phases."]}}